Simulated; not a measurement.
{"formula": "Tl2InNpBr8", "space_group": "P2/m", "property": "Bader charges", "method": {"name": "r²SCAN+U (U = 1 eV on Np), with Bader's analysis of the density", "program": "our DFT code", "known_error": "In our tests on over 100 crystals, our DFT code's and VASP's mean charges of an element differed by 0.01 e in the median, and by about 0.3 e at most, in perchlorates, where our DFT code's match a calculation with all the electrons."}, "notes": ["Sites are numbered by element in the order of the structure's list, and are given only where an element's atoms differ by 0.05 e or more.", "A Bader charge is not an oxidation state: in a salt it's usually smaller, and in an alloy it also counts how the atoms share the space.", "Our own script averages the atoms' charges, and gives any maximum of the density on a bond between two like atoms of a non-metal or metalloid to those atoms.", "The values leave out spin–orbit coupling.", "The remaining notes are on the crystal's structure and ground state.", "The ground state's moments on neptunium are the spins alone, without the orbital moments that spin–orbit coupling brings. The real moments on neptunium, and their order, may be quite different, or they may vanish.", "With spin–orbit coupling a gap in r²SCAN+U is usually too narrow, so it needn't be nearer the real one than the gap without.", "r²SCAN+U can choose the wrong magnetic order, or give one to a crystal that really has none."], "caution": "The crystal's structure or ground state is in some doubt; see the notes after the results.", "values": {"mean_charges_e": {"Tl": 0.72, "In": 1.52, "Np": 2.02, "Br": -0.62}, "charges_of_unlike_sites_e": {"Br1": -0.55, "Br2": -0.67, "Br3": -0.64}, "mean_basin_volumes_Å3": {"Tl": 33.6, "In": 15.8, "Np": 22.7, "Br": 41.1}}, "structure": {"cell": {"a": 6.979, "b": 8.587, "c": 7.491, "beta": 91.66}, "sites": [["Tl", "2i", 0, 0.2378, 0], ["In", "1g", 0.5, 0, 0.5], ["Np", "1h", 0.5, 0.5, 0.5], ["Br", "2m", 0.3136, 0, 0.1992], ["Br", "2n", 0.2731, 0.5, 0.1719], ["Br", "4o", 0.2657, 0.2384, 0.6261]], "relaxed_in": "r²SCAN+U (U = 1 eV on Np)", "starting_structure": "a calculated one from the Alexandria database"}, "ground_state": {"method": "r²SCAN+U", "program": "our DFT code", "energy_above_hull_meV_per_atom": 75, "magnetic_order": "ferromagnetic", "kind_of_order_is_decided_in_this_method": false}, "notes_on_the_results": {"notes": ["The basins leave out 3% of the cell, where the density is under 0.001 electrons per bohr³.", "The remaining notes are on the crystal's structure and ground state.", "The magnetic order is undecided, since the lowest states are too close to rank with confidence.", "The gap depends on the order: in r²SCAN+U and on the same k-points, another state, with opposed spins and no net moment, has a gap that is 0.05 eV wider."]}, "run_times": {"this_property": ["Our DFT code, r²SCAN+U single point with Bader charges (12 atoms, 96 k-points, spin-polarised): 41 s on 16 vCPUs (Intel Xeon)."]}}